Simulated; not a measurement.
{"subject": "4H-SiC with Se on 1.56% of the C sites (7.6×10²⁰ cm⁻³)", "series": ["Dopants on 1.56% of the C sites of 4H-SiC (7.6×10²⁰ cm⁻³)", "Se on C in 4H-SiC"], "host": {"name": "4H-SiC", "space_group": "P6_3mc", "conventional_vectors_ang": {"a": [1.539, -2.665, 0.0], "b": [-3.078, 0.0, 0.0], "c": [0.0, 0.0, -10.077]}, "about": "Its lattice was relaxed beforehand in our DFT code, with r²SCAN.", "conduction_edge_at": "M", "valence_edge_at": "Γ"}, "cell": {"about": "One neutral dopant in a periodic cell with the undoped lattice, so the dopants form an ordered array, all of them substitutional, with no pairs, clusters or compensating defects. It doesn't show whether so much can be dissolved, or how much of it would be active in a real sample. In particular, one neutral dopant can't form a negative DX centre by taking another's electron.", "formula": "Si64C63Se", "nearest_dopants_apart_ang": 10.1, "vectors_ang": [[0.0, 0.0, 10.077], [12.311, 0.0, 0.0], [-6.156, 10.662, 0.0]]}, "structure": {"method": "r²SCAN in VASP 6.6.1 (our patched build), on a k-mesh of 3×3×3, through Γ, with our own optimiser. PBEsol first relaxed 12 starts with no symmetry in a cell of 72 atoms: the dopant on each of the 2 distinct sites, and on the best one or two, with its neighbours moved out or in, with a bond broken in either of two ways, and shaken. r²SCAN then relaxed the lowest few there, each with the symmetry that it nearly had, and the best once more with no symmetry and a bond stretched. The lowest, and up to three others that might be lower at this concentration, were then relaxed in this cell. A form with less symmetry is taken only if it's lower by about 0.03 eV. In r²SCAN, a dopant whose valence differs from the replaced atom's began with a moment, and unless one is given lost it, or was lower without it. A hybrid's own relaxation, which wasn't run, might trap a carrier that this leaves free.", "known_error": "The search can miss a lower form for a dopant with two or more spare electrons. ", "site": "C 2b, beside 4 Si (hexagonal)", "point_group": "m", "keeps_the_site's_symmetry": false, "dopant's_move_ang": 0.12, "bonds_ang": ["Si 2.233", "Si 2.233", "Si 2.242", "Si 2.467"], "the_replaced_atom's_bonds_ang": ["Si 1.883", "Si 1.883", "Si 1.883", "Si 1.895"], "atoms_near_the_dopant_ang": ["Se 0.000 0.000 0.000", "Si -1.894 0.970 0.679", "Si -0.107 -2.125 0.679", "Si -0.097 -0.056 -2.239", "Si 2.013 1.162 0.825", "C 1.421 0.820 2.551", "C 3.031 -0.100 -0.081", "C 1.429 2.675 -0.081", "C 1.463 0.844 -2.628", "C -1.665 2.643 -0.047", "C 1.457 -2.764 -0.047", "C -1.671 0.846 2.504", "C -0.103 -1.870 2.504", "C -1.663 0.843 -2.612", "C -0.101 -1.862 -2.612", "C -3.227 -0.061 -0.046", "C -1.666 -2.764 -0.046", "Si 1.445 -0.949 3.103", "Si -0.100 1.726 3.103", "Si -0.093 3.506 0.580", "Si 2.990 -1.833 0.580", "Si 2.989 -0.061 -1.950", "Si 1.442 2.619 -1.950", "Si -1.652 -0.954 3.097", "Si -1.643 2.620 -1.951", "Si 1.448 -2.733 -1.951", "Si -3.194 -1.844 0.587", "Si -3.191 -0.058 -1.947", "Si -1.646 -2.735 -1.947"], "other_forms": [{"energy_over_it_eV": 0.21, "site": "C 2b, beside 4 Si (hexagonal)", "point_group": "3m", "keeps_the_site's_symmetry": true, "dopant's_move_ang": 0.04, "bonds_ang": ["Si 2.253", "Si 2.278", "Si 2.278", "Si 2.278"]}, {"energy_over_it_eV": 0.22, "site": "C 2a, beside 4 Si (quasi-cubic)", "point_group": "m", "keeps_the_site's_symmetry": false, "dopant's_move_ang": 0.12, "bonds_ang": ["Si 2.240", "Si 2.240", "Si 2.245", "Si 2.468"]}], "notes": ["Another site or form lies close, and the other methods might prefer it."]}, "lattice_strain": {"method": "r²SCAN in VASP 6.6.1 (our patched build): the doped cell's stress, less the undoped cell's and corrected for the plane waves' cutoff and the forces left on its atoms, over the host's stiffness. This is the strain that would free the cell, to first order, averaged over the dopant's orientations. It includes the free carriers' own effect. The bands below are at the undoped lattice, and the gap's further change is the undoped host's under this strain, in r²SCAN.", "known_error": "Against measured lattices, for 17 dopants in Si, Ge, diamond, GaAs, GaSb and two oxides, the median error in the strain over the dopants' density was 0.25 Å³, or 9%, with every sign right, which passed our check. In those oxides, Nb's in SrTiO₃ was 1% too large, and Sn's in In₂O₃ 37% too small. It has no layered host.", "mean_linear_strain_percent": 0.377, "by_axis_percent": {"across c": 0.385, "along c": 0.361}, "linear_strain_over_the_dopants'_density_ang3": 4.99, "gap's_further_change_eV": -0.004}, "bands": {"method": "Each method is a self-consistent run in VASP 6.6.1 (our patched build) on the structure above, with a Gaussian smearing of 0.08 eV and no spin–orbit coupling. Our own script unfolds its orbitals by projecting them on the host's Bloch states. A doped cell's band edge is where most of the weight of the host's edge state has gone, so the dopant's own states may lie in the gap beyond it. Where the dopant splits degenerate states, an edge or valley is the mean of those that fold onto one k-point of the cell. Changes are from the same cell with no dopant, and an edge's own shift is against the mean potential at the cores of the host's atoms beyond the dopant's neighbours. A share on an atom is that of the weight within all the atoms' spheres. Carriers count as free where over half of their orbital (or 35%, if that gives a whole number of them) lies on the host's few states nearest the edge, or nearly all on its nearest dozen, and the edge itself holds some. Two filled orbitals that share one such state evenly count as one. The plane waves reach 430 eV, with the PAW files C_GW, Se_GW and Si_GW. Levels are from the doped cell's valence edge, and their ranges are over the k-points that were run. The dopant's own are the states with over a quarter of their weight on it, within the energies that were looked at. For these levels, an edge that isn't well defined is taken as the undoped cell's, aligned by the potential at the cores, or, in a cell with no free carriers or partly filled band, as its lowest empty level, if that is higher.", "known_error": "Which of a dopant's carriers are bound, and its own levels, weren't checked against measurements, and one dopant in a cell can't be a mixture of charge states. Mo on 6.25% of In₂O₃'s In sites has no free electrons here in HSE06, though measured Mo-doped films have 2 to 5×10²⁰ cm⁻³. In our tests on F in ZnO and Al in Si, a cutoff of 620 eV with finer grids moved the meta-GGAs' change of gap, Fermi level and mass by at most 1%. For Al in 54 atoms of Si, a finer k-mesh moved HSE06's by 3%, 1% and under 1%. The array's shape matters. For 147 dopants in two shapes of cell, scaled to one concentration, r²SCAN's change of gap differed by a median of 0.012 eV (28% of it), and for one in ten by over 0.04 eV, or more than its own size.", "HSE06, a screened hybrid": {"k_mesh": "2×2×2, shifted off Γ", "spin": "It was run without spin.", "outcome": "It gives no free carriers.", "undoped_gap_eV": 3.136, "conduction_edge": {"note": "It isn't well defined, since the dopant spreads its weight over levels that lie well apart.", "split_between": [{"shift_eV": -1.164, "weight_percent": 12}, {"shift_eV": -0.096, "weight_percent": 16}, {"shift_eV": -0.024, "weight_percent": 59}, {"shift_eV": 0.135, "weight_percent": 7}]}, "valence_edge": {"shift_eV": 0.001, "weight_kept_percent": 94, "on_the_dopant_percent": 3.3}, "gap_between_the_cell's_filled_and_empty_bands_at_the_k_points_run_eV": 0.629, "impurity_bands_in_the_gap": [{"range_at_its_few_k_points_eV": [1.97, 2.41], "on_the_dopant_percent": 3, "on_its_neighbours_percent": 26, "can_hold_electrons": 2}], "energies_looked_at_eV": [-1.0, 6.6], "notes": ["Its k-mesh is too coarse to give a wide band's mean level or filling, and may part one such band into several entries."]}, "r²SCAN, a meta-GGA": {"k_mesh": "4×4×4, shifted off Γ", "spin": "It was run without spin.", "outcome": "It gives no free carriers.", "undoped_gap_eV": 2.605, "conduction_edge": {"note": "It isn't well defined, since the dopant spreads its weight over levels that lie well apart.", "split_between": [{"shift_eV": -0.912, "weight_percent": 13}, {"shift_eV": -0.087, "weight_percent": 16}, {"shift_eV": -0.021, "weight_percent": 59}]}, "valence_edge": {"shift_eV": -0.002, "weight_kept_percent": 95, "on_the_dopant_percent": 3.0}, "gap_between_the_cell's_filled_and_empty_bands_at_the_k_points_run_eV": 0.347, "impurity_bands_in_the_gap": [{"mean_eV": 2.03, "range_eV": [1.69, 2.17], "filled_percent": 100, "on_the_dopant_percent": 3, "on_its_neighbours_percent": 25, "can_hold_electrons": 2}], "energies_looked_at_eV": [-1.2, 6.1]}, "TASK, a meta-GGA made for band gaps": {"k_mesh": "4×4×4, shifted off Γ", "spin": "It was run without spin.", "outcome": "It gives no free carriers.", "undoped_gap_eV": 2.955, "conduction_edge": {"note": "It isn't well defined, since the dopant spreads its weight over levels that lie well apart.", "split_between": [{"shift_eV": -1.082, "weight_percent": 13}, {"shift_eV": -0.063, "weight_percent": 16}, {"shift_eV": -0.012, "weight_percent": 63}]}, "valence_edge": {"shift_eV": -0.002, "weight_kept_percent": 95, "on_the_dopant_percent": 3.0}, "gap_between_the_cell's_filled_and_empty_bands_at_the_k_points_run_eV": 0.547, "impurity_bands_in_the_gap": [{"mean_eV": 2.21, "range_eV": [1.87, 2.35], "filled_percent": 100, "on_the_dopant_percent": 3, "on_its_neighbours_percent": 25, "can_hold_electrons": 2}], "energies_looked_at_eV": [-1.0, 6.5]}, "LAK, a meta-GGA made for gaps and bonding": {"k_mesh": "4×4×4, shifted off Γ", "spin": "It was run without spin.", "outcome": "It gives no free carriers.", "undoped_gap_eV": 3.008, "conduction_edge": {"note": "It isn't well defined, since the dopant spreads its weight over levels that lie well apart.", "split_between": [{"shift_eV": -1.109, "weight_percent": 12}, {"shift_eV": -0.111, "weight_percent": 17}, {"shift_eV": -0.026, "weight_percent": 58}, {"shift_eV": 0.142, "weight_percent": 8}]}, "valence_edge": {"shift_eV": 0.004, "weight_kept_percent": 94, "on_the_dopant_percent": 3.2}, "gap_between_the_cell's_filled_and_empty_bands_at_the_k_points_run_eV": 0.567, "impurity_bands_in_the_gap": [{"mean_eV": 2.2, "range_eV": [1.9, 2.33], "filled_percent": 100, "on_the_dopant_percent": 3, "on_its_neighbours_percent": 25, "can_hold_electrons": 2}], "energies_looked_at_eV": [-1.2, 6.5]}, "agreement": "The methods agree on the number of free carriers."}, "run_times": ["PBEsol relaxation of a doped cell in VASP, 12 runs (72 atoms): 152 to 472 s each on 8 vCPUs (AMD EPYC, Intel Xeon).", "r²SCAN relaxation of a doped cell in VASP, 9 runs (72 to 128 atoms): 613 to 2,328 s each on 32 vCPUs (AMD EPYC, Intel Xeon).", "r²SCAN bands of the doped cell in VASP (128 atoms): 1,741 s on 32 vCPUs (Intel Xeon).", "r²SCAN stress of the doped cell in VASP (128 atoms): 1,590 s on 32 vCPUs (AMD EPYC).", "r²SCAN stress of the undoped cell in VASP (128 atoms): 677 s on 32 vCPUs (AMD EPYC).", "r²SCAN bands of the undoped cell in VASP (128 atoms): 841 s on 32 vCPUs (AMD EPYC).", "TASK bands of the doped cell in VASP (128 atoms): 2,352 s on 32 vCPUs (AMD EPYC).", "TASK bands of the undoped cell in VASP (128 atoms): 1,054 s on 32 vCPUs (AMD EPYC).", "LAK bands of the doped cell in VASP (128 atoms): 1,294 s on 32 vCPUs (Intel Xeon).", "LAK bands of the undoped cell in VASP (128 atoms): 961 s on 32 vCPUs (AMD EPYC).", "HSE06 bands of the doped cell in VASP (128 atoms): 7,028 s on 32 vCPUs (Intel Xeon).", "HSE06 bands of the undoped cell in VASP (128 atoms): 6,954 s on 32 vCPUs (Intel Xeon)."]}